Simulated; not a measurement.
{"material": "amorphous Sn₀.₉Al₀.₁O₁.₉₅ on GaN", "family": "amorphous insulators on GaN and silicon carbide", "design": {"channel": "GaN", "host": "Sn", "guest": "Al", "share": 0.1, "nitrogen": 0}, "what": "one cell of amorphous Sn₀.₉Al₀.₁O₁.₉₅", "formula": "Al4Sn34O74", "method": "Quenched from the melt with the learned potential PET-MAD, which also gave the vibrations, and relaxed with its cell in r²SCAN (our DFT code). The gap with vibrations is from one snapshot, so its difference from the gap at rest is noisy. A gap is at Γ. It passes over one filled level for every 20 anions, and up to as many empty ones that are spread over fewer than ten atoms. The optical permittivity is from r²SCAN in VASP.", "check_against_measurements": {"summary": "Barriers for holes were compared with 18 photoemission values from three groups, mostly of simple oxides on GaN. A change of insulator within one group's values was 0.63 eV off, against 1.03 eV for predicting no change, but among the metal oxides alone it was hardly better than predicting no change. Barriers for electrons failed the same check (1.6 eV off, no better than no change), and oxynitrides, the interface's own dipole and the other properties are unchecked.", "properties": {"barrier for holes": {"bar": "missed, with an error in a change of 0.63 eV, where 0.5 was allowed and predicting no change gives 1.03", "least_change_taken_as_resolved": "0.65 eV"}}, "failed": {"barrier for electrons": "an error in a change of 1.63 eV, against a bar of 0.50 and 1.60 for predicting no change"}}, "known_limit": "Against 12 measured cases on GaN and SiC, ten of this method's conduction edges were within about 0.8 eV, as often high as low. MgO's was about 3 eV too low, and that of an oxide of Al and Ti 1.5 eV too high. So a change in the barrier for electrons between insulators was no better than predicting none.", "caveats": ["By our own rule, a cell is partly crystallised if its cations' strongest Bragg peak is over half a perfect crystal's. Glassy ones have 0.15 to 0.4 of it, and some lie between.", "The hybrid's gaps of these glasses can miss those of real films by about 2 eV either way. Silica's is 9.9 eV against a measured 8.9 (Afanas'ev and Stesmans, 2000), and MgO's barriers on GaN are 2.3 eV for holes and 0.1 for electrons, against a measured 1.2 and 2.8 (Supardan and colleagues, 2019)."], "quench_ps": 13.8, "partly_crystallised": false, "density_g_cm3": 5.641, "optical_permittivity_zz": 3.882, "gap_ev": {"r2scan": 1.607, "hse06": 2.635, "dielectric_dependent_pbe0": 3.441, "dielectric_dependent_pbe0_with_vibrations": 3.276}, "cations": {"Al": {"anions_around": 4.5, "median_bond_angstrom": 1.813}, "Sn": {"anions_around": 5.529, "median_bond_angstrom": 2.055}}, "largest_force_left_ev_angstrom": 0.032, "structure_from_learned_potential": {"lattice_angstrom": [[11.697, 0.0, 0.0], [0.0, 11.697, 0.0], [0.0, 0.0, 11.697]], "sites_fractional": [["O", 0.7156, 0.8991, 0.1889], ["Sn", 0.6378, 0.7434, 0.2232], ["Sn", 0.1593, 0.0066, 0.5907], ["Al", 0.7514, 0.3928, 0.301], ["Sn", 0.9135, 0.6406, 0.1943], ["O", 0.9102, 0.3943, 0.7355], ["O", 0.3621, 0.9136, 0.3804], ["O", 0.7599, 0.6601, 0.1322], ["Sn", 0.721, 0.1846, 0.8525], ["O", 0.4534, 0.4794, 0.759], ["O", 0.1947, 0.0687, 0.4044], ["O", 0.2328, 0.1891, 0.2158], ["Sn", 0.1475, 0.8713, 0.1314], ["O", 0.9286, 0.8172, 0.6035], ["O", 0.2586, 0.7248, 0.1003], ["O", 0.7308, 0.96, 0.617], ["O", 0.535, 0.815, 0.1042], ["O", 0.3848, 0.2437, 0.0647], ["O", 0.7258, 0.4949, 0.5947], ["Al", 0.2395, 0.8254, 0.4016], ["Sn", 0.2796, 0.1495, 0.7676], ["Sn", 0.1022, 0.5591, 0.9634], ["Al", 0.6702, 0.5857, 0.4727], ["Sn", 0.4159, 0.7308, 0.0328], ["O", 0.1409, 0.9285, 0.9712], ["O", 0.9746, 0.803, 0.1287], ["Sn", 0.9916, 0.4042, 0.368], ["O", 0.1656, 0.8507, 0.7143], ["O", 0.124, 0.0697, 0.7798], ["Sn", 0.2563, 0.1284, 0.0527], ["O", 0.3756, 0.7893, 0.8813], ["Sn", 0.8865, 0.9795, 0.6721], ["O", 0.3187, 0.5057, 0.21], ["O", 0.9188, 0.6166, 0.7464], ["O", 0.7263, 0.6799, 0.3639], ["O", 0.862, 0.2671, 0.9582], ["Sn", 0.0863, 0.1467, 0.294], ["O", 0.0763, 0.588, 0.1416], ["Sn", 0.487, 0.8877, 0.4983], ["O", 0.9732, 0.2574, 0.2251], ["Sn", 0.4633, 0.631, 0.6552], ["O", 0.2839, 0.6761, 0.4088], ["Sn", 0.0087, 0.0423, 0.9087], ["Sn", 0.5782, 0.4899, 0.8797], ["O", 0.5922, 0.1208, 0.7661], ["O", 0.9479, 0.5011, 0.9993], ["O", 0.4896, 0.3761, 0.2116], ["O", 0.7163, 0.3043, 0.1855], ["Sn", 0.6719, 0.0196, 0.3163], ["Sn", 0.2056, 0.6248, 0.2491], ["O", 0.7406, 0.5605, 0.8801], ["O", 0.1088, 0.478, 0.8013], ["O", 0.2883, 0.9854, 0.155], ["O", 0.3154, 0.9975, 0.6947], ["O", 0.3885, 0.2152, 0.4003], ["Sn", 0.6384, 0.1021, 0.6002], ["O", 0.0831, 0.6209, 0.6122], ["O", 0.1509, 0.8637, 0.5063], ["O", 0.591, 0.6488, 0.7656], ["O", 0.4891, 0.044, 0.547], ["O", 0.8447, 0.9199, 0.3688], ["O", 0.3283, 0.0576, 0.911], ["O", 0.521, 0.5913, 0.5004], ["O", 0.2052, 0.406, 0.606], ["O", 0.2603, 0.4815, 0.9606], ["O", 0.5221, 0.0987, 0.2322], ["O", 0.695, 0.3573, 0.8338], ["Sn", 0.8415, 0.1987, 0.1135], ["Sn", 0.753, 0.6249, 0.7141], ["Sn", 0.034, 0.7512, 0.7333], ["O", 0.0486, 0.9973, 0.2177], ["O", 0.81, 0.092, 0.2411], ["O", 0.4723, 0.5736, 0.9981], ["O", 0.5364, 0.3701, 0.9947], ["O", 0.6756, 0.135, 0.4369], ["O", 0.998, 0.0592, 0.5755], ["Sn", 0.2149, 0.5613, 0.5183], ["Sn", 0.469, 0.4972, 0.3359], ["Sn", 0.3496, 0.078, 0.3064], ["Sn", 0.2765, 0.4497, 0.771], ["O", 0.1257, 0.5174, 0.369], ["O", 0.7584, 0.2186, 0.6513], ["O", 0.9526, 0.8945, 0.8103], ["O", 0.298, 0.5984, 0.6698], ["O", 0.1019, 0.1637, 0.9968], ["O", 0.1605, 0.7914, 0.2793], ["O", 0.319, 0.297, 0.8253], ["O", 0.3444, 0.4472, 0.4462], ["O", 0.4299, 0.7907, 0.6156], ["O", 0.5971, 0.8723, 0.3729], ["Sn", 0.3881, 0.4266, 0.0715], ["Sn", 0.5578, 0.2381, 0.123], ["Al", 0.0133, 0.4996, 0.6794], ["Sn", 0.8527, 0.7746, 0.4533], ["O", 0.2266, 0.1767, 0.605], ["O", 0.6756, 0.1573, 0.0223], ["O", 0.9702, 0.4394, 0.5406], ["O", 0.1063, 0.2823, 0.4063], ["O", 0.8982, 0.0411, 0.0445], ["O", 0.7293, 0.7066, 0.5672], ["Sn", 0.2632, 0.9046, 0.8391], ["Sn", 0.8489, 0.4234, 0.8916], ["O", 0.5011, 0.6414, 0.2539], ["O", 0.834, 0.3279, 0.4128], ["Sn", 0.2637, 0.2898, 0.4826], ["O", 0.1043, 0.7052, 0.8861], ["Sn", 0.8847, 0.9374, 0.1931], ["Sn", 0.8247, 0.3535, 0.5846], ["O", 0.6425, 0.4657, 0.3726], ["O", 0.8652, 0.0939, 0.8102], ["O", 0.8771, 0.4775, 0.2604], ["O", 0.9574, 0.6859, 0.3536]]}, "structure_after_r2scan": {"lattice_angstrom": [[11.758, 0.211, 0.221], [0.211, 11.753, -0.124], [0.221, -0.124, 11.359]], "sites_fractional": [["O", 0.7115, 0.8865, 0.2097], ["Sn", 0.6369, 0.7329, 0.2194], ["Sn", 0.1472, 0.0481, 0.5853], ["Al", 0.7603, 0.3806, 0.3003], ["Sn", 0.9152, 0.6234, 0.1715], ["O", 0.921, 0.3898, 0.7438], ["O", 0.3407, 0.9311, 0.3913], ["O", 0.7612, 0.6538, 0.1227], ["Sn", 0.7202, 0.1904, 0.8453], ["O", 0.4598, 0.4744, 0.7608], ["O", 0.1751, 0.0995, 0.4024], ["O", 0.2174, 0.1889, 0.1951], ["Sn", 0.1448, 0.8726, 0.1309], ["O", 0.9292, 0.8106, 0.6029], ["O", 0.2618, 0.7307, 0.1038], ["O", 0.7309, 0.9697, 0.62], ["O", 0.5366, 0.8112, 0.1037], ["O", 0.3846, 0.2403, 0.0584], ["O", 0.7232, 0.4921, 0.6068], ["Al", 0.2247, 0.8363, 0.416], ["Sn", 0.385, 0.1337, 0.7258], ["Sn", 0.1099, 0.5537, 0.9661], ["Al", 0.6688, 0.5843, 0.4796], ["Sn", 0.4179, 0.7371, 0.0259], ["O", 0.1451, 0.9273, 0.967], ["O", 0.9754, 0.7922, 0.1358], ["Sn", 0.9885, 0.452, 0.3761], ["O", 0.1971, 0.794, 0.7158], ["O", 0.1306, 0.0306, 0.7652], ["Sn", 0.2577, 0.1294, 0.0257], ["O", 0.3795, 0.7935, 0.8733], ["Sn", 0.8898, 0.9748, 0.6647], ["O", 0.3239, 0.5142, 0.2152], ["O", 0.9216, 0.6158, 0.7563], ["O", 0.7144, 0.6867, 0.3701], ["O", 0.8557, 0.2643, 0.958], ["Sn", 0.0695, 0.1614, 0.2807], ["O", 0.0883, 0.58, 0.1467], ["Sn", 0.4473, 0.9225, 0.5294], ["O", 0.9523, 0.2451, 0.2016], ["Sn", 0.4627, 0.6379, 0.6708], ["O", 0.2825, 0.692, 0.4222], ["Sn", 0.0107, 0.0345, 0.9023], ["Sn", 0.5798, 0.4884, 0.881], ["O", 0.5768, 0.1444, 0.7611], ["O", 0.949, 0.5078, 0.0083], ["O", 0.484, 0.3711, 0.2176], ["O", 0.7091, 0.2929, 0.1881], ["Sn", 0.6444, 0.0239, 0.3103], ["Sn", 0.2099, 0.6356, 0.2544], ["O", 0.7403, 0.5569, 0.8953], ["O", 0.1173, 0.4711, 0.8063], ["O", 0.2882, 0.9855, 0.1405], ["O", 0.3254, 0.9787, 0.662], ["O", 0.3754, 0.2132, 0.3821], ["Sn", 0.6477, 0.113, 0.5904], ["O", 0.0865, 0.6185, 0.6166], ["O", 0.1379, 0.8944, 0.5229], ["O", 0.5916, 0.6443, 0.7799], ["O", 0.4808, 0.0871, 0.574], ["O", 0.8709, 0.9022, 0.3767], ["O", 0.3417, 0.0516, 0.8821], ["O", 0.5201, 0.5845, 0.5108], ["O", 0.1952, 0.4069, 0.6043], ["O", 0.2654, 0.4662, 0.9596], ["O", 0.512, 0.095, 0.2188], ["O", 0.7004, 0.3607, 0.8301], ["Sn", 0.8296, 0.1799, 0.1077], ["Sn", 0.7573, 0.6227, 0.7268], ["Sn", 0.041, 0.7479, 0.7392], ["O", 0.0441, 0.999, 0.217], ["O", 0.7944, 0.079, 0.2436], ["O", 0.4682, 0.5736, 0.0009], ["O", 0.5392, 0.3675, 0.9954], ["O", 0.6595, 0.1518, 0.4253], ["O", 0.9813, 0.0868, 0.5794], ["Sn", 0.2265, 0.565, 0.5249], ["Sn", 0.4768, 0.4972, 0.3432], ["Sn", 0.3318, 0.0804, 0.2882], ["Sn", 0.2871, 0.4317, 0.7675], ["O", 0.1393, 0.5299, 0.3763], ["O", 0.7618, 0.2201, 0.6529], ["O", 0.9547, 0.8911, 0.8082], ["O", 0.3039, 0.5877, 0.6786], ["O", 0.1007, 0.1599, 0.9779], ["O", 0.1519, 0.799, 0.2892], ["O", 0.3397, 0.2779, 0.806], ["O", 0.3491, 0.444, 0.4503], ["O", 0.4697, 0.7968, 0.6308], ["O", 0.5753, 0.9088, 0.4119], ["Sn", 0.3884, 0.4261, 0.0751], ["Sn", 0.5536, 0.2367, 0.1208], ["Al", 0.0216, 0.4982, 0.6866], ["Sn", 0.8512, 0.76, 0.4549], ["O", 0.2497, 0.1824, 0.6071], ["O", 0.671, 0.1487, 0.014], ["O", 0.9619, 0.4579, 0.5494], ["O", 0.0951, 0.3088, 0.3853], ["O", 0.8972, 0.0251, 0.0422], ["O", 0.7346, 0.6985, 0.5762], ["Sn", 0.2605, 0.9059, 0.8179], ["Sn", 0.8509, 0.422, 0.904], ["O", 0.5039, 0.6382, 0.2579], ["O", 0.8452, 0.3359, 0.418], ["Sn", 0.2489, 0.2933, 0.4699], ["O", 0.086, 0.7029, 0.9057], ["Sn", 0.8827, 0.9291, 0.2024], ["Sn", 0.8309, 0.3563, 0.5931], ["O", 0.6507, 0.4655, 0.372], ["O", 0.8594, 0.0864, 0.8111], ["O", 0.8786, 0.4642, 0.2433], ["O", 0.943, 0.6404, 0.3551]]}, "run_times": ["r²SCAN and HSE06 on the channel's crystal in our DFT code (4 atoms): 11 s on 16 vCPUs (Intel Xeon).", "melt, quench and vibrations of the glass with PET-MAD, 6 runs (112 atoms): 1,582 to 2,910 s each on 4 vCPUs (AMD EPYC, Intel Xeon).", "r²SCAN relaxation of the glass in our DFT code, 6 runs (112 atoms): 161 to 542 s each on 16 vCPUs (AMD EPYC).", "levels of the glass in our DFT code, once with HSE06 and twice with dielectric-dependent PBE0, 6 runs (112 atoms): 300 to 754 s each on 16 vCPUs (AMD EPYC, Intel Xeon).", "melt and quench of the insulator on the channel with PET-MAD, 10 runs (295 atoms): 721 to 1,666 s each on 16 vCPUs (AMD EPYC, Intel Xeon).", "r²SCAN relaxation of the stack in our DFT code, 10 runs (385 atoms): 382 to 827 s each on 16 vCPUs (AMD EPYC, Intel Xeon)."]}